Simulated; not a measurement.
{"series": "on amorphous SiO₂ with 4.1 OH per nm²: first a precursor of Si binds at O–H and loses OEt as EtOH; and in this step H₂O replaces the grafted group's OEt with OH, releasing EtOH", "what_changes": "the rest of the precursor", "about": "These values are gathered from the members' own records, and the series may have further members that aren't given here. A pair of members is compared in the methods that have both. The methods disagree on it if two put it in opposite orders, each by more than any stated margin, and it's otherwise too close to tell if one is within that margin. Signs are counted likewise. A percentage is null where the mean size is within the margin. Agreement between methods doesn't show that they're right.", "quantities": [{"quantity": "the barrier from the lowest earlier minimum on the surface to the saddle, in eV", "methods_and_checks": ["Plane-wave PAW DFT on slabs in the DFT code, with no zero-point terms. A learned potential proposed the structures, r²SCAN+rVV10 converged them, and any other method is a single point on those. This sort of step missed our check against measurements. Against 4 measured apparent activation energies, of silanes with silica's OH and of water with Al–CH₃, with zero-point terms added, r²SCAN+rVV10 was off by 0.27 eV on average (31% of their mean size), and too low in 2. On the same structures the error was 0.26 eV (30%) in HSE06-D3(BJ), 0.28 eV (33%) in rev-vdW-DF2, 0.48 eV (56%) in RPBE. Of 5 differences over 0.3 eV between those cases, r²SCAN+rVV10 had the right sign in 3, and was off by 0.45 eV (55%) on average. One reference was measured in supercritical CO₂, and one is our slope through two measured rates. No barrier of a metal precursor, or on a nitride, was checked. As a rough test of energies, one molecule's ligand exchanges in r²SCAN+rVV10 released this share of a whole cycle's measured heat, which includes the film's condensation: 72% for Al₂O₃. RPBE has no dispersion term, so can put a state that dispersion binds, as it does a large adsorbed molecule, far too high. The methods' agreement is therefore also counted without it. A value “on a cluster” is a hybrid's on the slab, corrected to the named method on a cluster that is cut from it, and so isn't independent of that hybrid's."], "members": [{"member": "Si(OEt)₄", "note": "Its own record lists a doubt. It lies at whichever site of one amorphous patch its own search chose, so a difference from another member can be that of their sites.", "r²SCAN+rVV10": 1.07, "CCSD(T) on a cluster": 1.29, "HSE06-D3(BJ)": 1.16, "rev-vdW-DF2": 1.06, "RPBE": 1.15, "ωB97M-V": 1.23}, {"member": "SiHMe(OEt)₂", "note": "It lies at whichever site of one amorphous patch its own search chose, so a difference from another member can be that of their sites.", "r²SCAN+rVV10": 0.92, "CCSD(T) on a cluster": 1.09, "HSE06-D3(BJ)": 0.99, "rev-vdW-DF2": 0.95, "RPBE": 1.26, "ωB97M-V": 1.06}], "agreement": {"margin": 0.03, "all methods but CCSD(T) on a cluster and RPBE": {"on_each_member's_sign": {"agree": 2, "disagree": 0}, "on_each_pair's_order": {"agree": 1, "disagree": 0}}, "all methods": {"on_each_member's_sign": {"agree": 2, "disagree": 0}, "on_each_pair's_order": {"agree": 0, "disagree": 1}}, "HSE06-D3(BJ) against r²SCAN+rVV10": {"on_each_member's_sign": {"agree": 2, "disagree": 0}, "on_each_pair's_order": {"agree": 1, "disagree": 0}, "mean_difference": 0.08, "mean_absolute_difference_as_percent_of_the_mean_size": 8.0, "mean_absolute_difference_in_changes_between_members_as_percent_of_their_mean_size": 13.3}, "rev-vdW-DF2 against r²SCAN+rVV10": {"on_each_member's_sign": {"agree": 2, "disagree": 0}, "on_each_pair's_order": {"agree": 1, "disagree": 0}, "mean_difference": 0.01, "mean_absolute_difference_as_percent_of_the_mean_size": 2.0, "mean_absolute_difference_in_changes_between_members_as_percent_of_their_mean_size": 26.7}, "ωB97M-V against r²SCAN+rVV10": {"on_each_member's_sign": {"agree": 2, "disagree": 0}, "on_each_pair's_order": {"agree": 1, "disagree": 0}, "mean_difference": 0.15, "mean_absolute_difference_as_percent_of_the_mean_size": 15.1, "mean_absolute_difference_in_changes_between_members_as_percent_of_their_mean_size": 13.3}, "CCSD(T) on a cluster against r²SCAN+rVV10": {"on_each_member's_sign": {"agree": 2, "disagree": 0}, "on_each_pair's_order": {"agree": 1, "disagree": 0}, "mean_difference": 0.195, "mean_absolute_difference_as_percent_of_the_mean_size": 19.6, "mean_absolute_difference_in_changes_between_members_as_percent_of_their_mean_size": 33.3}, "RPBE against r²SCAN+rVV10": {"on_each_member's_sign": {"agree": 2, "disagree": 0}, "on_each_pair's_order": {"agree": 0, "disagree": 1}, "mean_difference": 0.21, "mean_absolute_difference_as_percent_of_the_mean_size": 21.1, "mean_absolute_difference_in_changes_between_members_as_percent_of_their_mean_size": 173.3}}}, {"quantity": "the largest rise on the whole way from the reactants to the products, any desorption included, in eV", "methods_and_checks": ["Plane-wave PAW DFT on slabs in the DFT code, with no zero-point terms. A learned potential proposed the structures, r²SCAN+rVV10 converged them, and any other method is a single point on those. This sort of step missed our check against measurements. Against 4 measured apparent activation energies, of silanes with silica's OH and of water with Al–CH₃, with zero-point terms added, r²SCAN+rVV10 was off by 0.27 eV on average (31% of their mean size), and too low in 2. On the same structures the error was 0.26 eV (30%) in HSE06-D3(BJ), 0.28 eV (33%) in rev-vdW-DF2, 0.48 eV (56%) in RPBE. Of 5 differences over 0.3 eV between those cases, r²SCAN+rVV10 had the right sign in 3, and was off by 0.45 eV (55%) on average. One reference was measured in supercritical CO₂, and one is our slope through two measured rates. No barrier of a metal precursor, or on a nitride, was checked. As a rough test of energies, one molecule's ligand exchanges in r²SCAN+rVV10 released this share of a whole cycle's measured heat, which includes the film's condensation: 72% for Al₂O₃. RPBE has no dispersion term, so can put a state that dispersion binds, as it does a large adsorbed molecule, far too high. The methods' agreement is therefore also counted without it. A value “on a cluster” is a hybrid's on the slab, corrected to the named method on a cluster that is cut from it, and so isn't independent of that hybrid's."], "members": [{"member": "Si(OEt)₄", "note": "Its own record lists a doubt. It lies at whichever site of one amorphous patch its own search chose, so a difference from another member can be that of their sites.", "r²SCAN+rVV10": 1.07, "CCSD(T) on a cluster": 1.29, "HSE06-D3(BJ)": 1.16, "rev-vdW-DF2": 1.06, "RPBE": 1.15, "ωB97M-V": 1.23}, {"member": "SiHMe(OEt)₂", "note": "It lies at whichever site of one amorphous patch its own search chose, so a difference from another member can be that of their sites.", "r²SCAN+rVV10": 0.92, "CCSD(T) on a cluster": 1.09, "HSE06-D3(BJ)": 0.99, "rev-vdW-DF2": 0.95, "RPBE": 1.26, "ωB97M-V": 1.06}], "agreement": {"margin": 0.03, "all methods but CCSD(T) on a cluster and RPBE": {"on_each_member's_sign": {"agree": 2, "disagree": 0}, "on_each_pair's_order": {"agree": 1, "disagree": 0}}, "all methods": {"on_each_member's_sign": {"agree": 2, "disagree": 0}, "on_each_pair's_order": {"agree": 0, "disagree": 1}}, "HSE06-D3(BJ) against r²SCAN+rVV10": {"on_each_member's_sign": {"agree": 2, "disagree": 0}, "on_each_pair's_order": {"agree": 1, "disagree": 0}, "mean_difference": 0.08, "mean_absolute_difference_as_percent_of_the_mean_size": 8.0, "mean_absolute_difference_in_changes_between_members_as_percent_of_their_mean_size": 13.3}, "rev-vdW-DF2 against r²SCAN+rVV10": {"on_each_member's_sign": {"agree": 2, "disagree": 0}, "on_each_pair's_order": {"agree": 1, "disagree": 0}, "mean_difference": 0.01, "mean_absolute_difference_as_percent_of_the_mean_size": 2.0, "mean_absolute_difference_in_changes_between_members_as_percent_of_their_mean_size": 26.7}, "ωB97M-V against r²SCAN+rVV10": {"on_each_member's_sign": {"agree": 2, "disagree": 0}, "on_each_pair's_order": {"agree": 1, "disagree": 0}, "mean_difference": 0.15, "mean_absolute_difference_as_percent_of_the_mean_size": 15.1, "mean_absolute_difference_in_changes_between_members_as_percent_of_their_mean_size": 13.3}, "CCSD(T) on a cluster against r²SCAN+rVV10": {"on_each_member's_sign": {"agree": 2, "disagree": 0}, "on_each_pair's_order": {"agree": 1, "disagree": 0}, "mean_difference": 0.195, "mean_absolute_difference_as_percent_of_the_mean_size": 19.6, "mean_absolute_difference_in_changes_between_members_as_percent_of_their_mean_size": 33.3}, "RPBE against r²SCAN+rVV10": {"on_each_member's_sign": {"agree": 2, "disagree": 0}, "on_each_pair's_order": {"agree": 0, "disagree": 1}, "mean_difference": 0.21, "mean_absolute_difference_as_percent_of_the_mean_size": 21.1, "mean_absolute_difference_in_changes_between_members_as_percent_of_their_mean_size": 173.3}}}, {"quantity": "the saddle's energy from the gas, in eV", "methods_and_checks": ["Plane-wave PAW DFT on slabs in the DFT code, with no zero-point terms. A learned potential proposed the structures, r²SCAN+rVV10 converged them, and any other method is a single point on those. This sort of step missed our check against measurements. Against 4 measured apparent activation energies, of silanes with silica's OH and of water with Al–CH₃, with zero-point terms added, r²SCAN+rVV10 was off by 0.27 eV on average (31% of their mean size), and too low in 2. On the same structures the error was 0.26 eV (30%) in HSE06-D3(BJ), 0.28 eV (33%) in rev-vdW-DF2, 0.48 eV (56%) in RPBE. Of 5 differences over 0.3 eV between those cases, r²SCAN+rVV10 had the right sign in 3, and was off by 0.45 eV (55%) on average. One reference was measured in supercritical CO₂, and one is our slope through two measured rates. No barrier of a metal precursor, or on a nitride, was checked. As a rough test of energies, one molecule's ligand exchanges in r²SCAN+rVV10 released this share of a whole cycle's measured heat, which includes the film's condensation: 72% for Al₂O₃. RPBE has no dispersion term, so can put a state that dispersion binds, as it does a large adsorbed molecule, far too high. The methods' agreement is therefore also counted without it. A value “on a cluster” is a hybrid's on the slab, corrected to the named method on a cluster that is cut from it, and so isn't independent of that hybrid's."], "members": [{"member": "Si(OEt)₄", "note": "Its own record lists a doubt. It lies at whichever site of one amorphous patch its own search chose, so a difference from another member can be that of their sites.", "r²SCAN+rVV10": 0.54, "CCSD(T) on a cluster": 0.82, "HSE06-D3(BJ)": 0.69, "rev-vdW-DF2": 0.6, "RPBE": 1.11, "ωB97M-V": 0.76}, {"member": "SiHMe(OEt)₂", "note": "It lies at whichever site of one amorphous patch its own search chose, so a difference from another member can be that of their sites.", "r²SCAN+rVV10": 0.43, "CCSD(T) on a cluster": 0.66, "HSE06-D3(BJ)": 0.52, "rev-vdW-DF2": 0.5, "RPBE": 1.06, "ωB97M-V": 0.62}], "agreement": {"margin": 0.03, "all methods but CCSD(T) on a cluster and RPBE": {"on_each_member's_sign": {"agree": 2, "disagree": 0}, "on_each_pair's_order": {"agree": 1, "disagree": 0}}, "all methods": {"on_each_member's_sign": {"agree": 2, "disagree": 0}, "on_each_pair's_order": {"agree": 1, "disagree": 0}}, "HSE06-D3(BJ) against r²SCAN+rVV10": {"on_each_member's_sign": {"agree": 2, "disagree": 0}, "on_each_pair's_order": {"agree": 1, "disagree": 0}, "mean_difference": 0.12, "mean_absolute_difference_as_percent_of_the_mean_size": 24.7, "mean_absolute_difference_in_changes_between_members_as_percent_of_their_mean_size": 54.5}, "rev-vdW-DF2 against r²SCAN+rVV10": {"on_each_member's_sign": {"agree": 2, "disagree": 0}, "on_each_pair's_order": {"agree": 1, "disagree": 0}, "mean_difference": 0.065, "mean_absolute_difference_as_percent_of_the_mean_size": 13.4, "mean_absolute_difference_in_changes_between_members_as_percent_of_their_mean_size": 9.1}, "ωB97M-V against r²SCAN+rVV10": {"on_each_member's_sign": {"agree": 2, "disagree": 0}, "on_each_pair's_order": {"agree": 1, "disagree": 0}, "mean_difference": 0.205, "mean_absolute_difference_as_percent_of_the_mean_size": 42.3, "mean_absolute_difference_in_changes_between_members_as_percent_of_their_mean_size": 27.3}, "CCSD(T) on a cluster against r²SCAN+rVV10": {"on_each_member's_sign": {"agree": 2, "disagree": 0}, "on_each_pair's_order": {"agree": 1, "disagree": 0}, "mean_difference": 0.255, "mean_absolute_difference_as_percent_of_the_mean_size": 52.6, "mean_absolute_difference_in_changes_between_members_as_percent_of_their_mean_size": 45.5}, "RPBE against r²SCAN+rVV10": {"on_each_member's_sign": {"agree": 2, "disagree": 0}, "on_each_pair's_order": {"agree": 1, "disagree": 0}, "mean_difference": 0.6, "mean_absolute_difference_as_percent_of_the_mean_size": 123.7, "mean_absolute_difference_in_changes_between_members_as_percent_of_their_mean_size": 54.5}}}, {"quantity": "the adsorption energy, in eV", "methods_and_checks": ["Plane-wave PAW DFT on slabs in the DFT code, with no zero-point terms. A learned potential proposed the structures, r²SCAN+rVV10 converged them, and any other method is a single point on those. This sort of step missed our check against measurements. Against 4 measured apparent activation energies, of silanes with silica's OH and of water with Al–CH₃, with zero-point terms added, r²SCAN+rVV10 was off by 0.27 eV on average (31% of their mean size), and too low in 2. On the same structures the error was 0.26 eV (30%) in HSE06-D3(BJ), 0.28 eV (33%) in rev-vdW-DF2, 0.48 eV (56%) in RPBE. Of 5 differences over 0.3 eV between those cases, r²SCAN+rVV10 had the right sign in 3, and was off by 0.45 eV (55%) on average. One reference was measured in supercritical CO₂, and one is our slope through two measured rates. No barrier of a metal precursor, or on a nitride, was checked. As a rough test of energies, one molecule's ligand exchanges in r²SCAN+rVV10 released this share of a whole cycle's measured heat, which includes the film's condensation: 72% for Al₂O₃. RPBE has no dispersion term, so can put a state that dispersion binds, as it does a large adsorbed molecule, far too high. The methods' agreement is therefore also counted without it. A value “on a cluster” is a hybrid's on the slab, corrected to the named method on a cluster that is cut from it, and so isn't independent of that hybrid's."], "members": [{"member": "Si(OEt)₄", "note": "Its own record lists a doubt. It lies at whichever site of one amorphous patch its own search chose, so a difference from another member can be that of their sites.", "r²SCAN+rVV10": -0.53, "CCSD(T) on a cluster": -0.47, "HSE06-D3(BJ)": -0.47, "rev-vdW-DF2": -0.46, "RPBE": -0.04, "ωB97M-V": -0.47}, {"member": "SiHMe(OEt)₂", "note": "It lies at whichever site of one amorphous patch its own search chose, so a difference from another member can be that of their sites.", "r²SCAN+rVV10": -0.5, "CCSD(T) on a cluster": -0.42, "HSE06-D3(BJ)": -0.47, "rev-vdW-DF2": -0.45, "RPBE": -0.2, "ωB97M-V": -0.44}], "agreement": {"margin": 0.03, "all methods but CCSD(T) on a cluster and RPBE": {"on_each_member's_sign": {"agree": 2, "disagree": 0}, "on_each_pair's_order": {"agree": 0, "disagree": 0, "too_close_to_tell": 1}}, "all methods": {"on_each_member's_sign": {"agree": 2, "disagree": 0}, "on_each_pair's_order": {"agree": 0, "disagree": 1}}, "HSE06-D3(BJ) against r²SCAN+rVV10": {"on_each_member's_sign": {"agree": 2, "disagree": 0}, "on_each_pair's_order": {"agree": 0, "disagree": 0, "too_close_to_tell": 1}, "mean_difference": 0.045, "mean_absolute_difference_as_percent_of_the_mean_size": 8.7, "mean_absolute_difference_in_changes_between_members_as_percent_of_their_mean_size": 100.0}, "rev-vdW-DF2 against r²SCAN+rVV10": {"on_each_member's_sign": {"agree": 2, "disagree": 0}, "on_each_pair's_order": {"agree": 0, "disagree": 0, "too_close_to_tell": 1}, "mean_difference": 0.06, "mean_absolute_difference_as_percent_of_the_mean_size": 11.7, "mean_absolute_difference_in_changes_between_members_as_percent_of_their_mean_size": 66.7}, "ωB97M-V against r²SCAN+rVV10": {"on_each_member's_sign": {"agree": 2, "disagree": 0}, "on_each_pair's_order": {"agree": 0, "disagree": 0, "too_close_to_tell": 1}, "mean_difference": 0.06, "mean_absolute_difference_as_percent_of_the_mean_size": 11.7, "mean_absolute_difference_in_changes_between_members_as_percent_of_their_mean_size": 0.0}, "CCSD(T) on a cluster against r²SCAN+rVV10": {"on_each_member's_sign": {"agree": 2, "disagree": 0}, "on_each_pair's_order": {"agree": 0, "disagree": 0, "too_close_to_tell": 1}, "mean_difference": 0.07, "mean_absolute_difference_as_percent_of_the_mean_size": 13.6, "mean_absolute_difference_in_changes_between_members_as_percent_of_their_mean_size": 66.7}, "RPBE against r²SCAN+rVV10": {"on_each_member's_sign": {"agree": 2, "disagree": 0}, "on_each_pair's_order": {"agree": 0, "disagree": 0, "too_close_to_tell": 1}, "mean_difference": 0.395, "mean_absolute_difference_as_percent_of_the_mean_size": 76.7, "mean_absolute_difference_in_changes_between_members_as_percent_of_their_mean_size": 633.3}}}, {"quantity": "the reaction energy, in eV", "methods_and_checks": ["Plane-wave PAW DFT on slabs in the DFT code, with no zero-point terms. A learned potential proposed the structures, r²SCAN+rVV10 converged them, and any other method is a single point on those. This sort of step missed our check against measurements. Against 4 measured apparent activation energies, of silanes with silica's OH and of water with Al–CH₃, with zero-point terms added, r²SCAN+rVV10 was off by 0.27 eV on average (31% of their mean size), and too low in 2. On the same structures the error was 0.26 eV (30%) in HSE06-D3(BJ), 0.28 eV (33%) in rev-vdW-DF2, 0.48 eV (56%) in RPBE. Of 5 differences over 0.3 eV between those cases, r²SCAN+rVV10 had the right sign in 3, and was off by 0.45 eV (55%) on average. One reference was measured in supercritical CO₂, and one is our slope through two measured rates. No barrier of a metal precursor, or on a nitride, was checked. As a rough test of energies, one molecule's ligand exchanges in r²SCAN+rVV10 released this share of a whole cycle's measured heat, which includes the film's condensation: 72% for Al₂O₃. RPBE has no dispersion term, so can put a state that dispersion binds, as it does a large adsorbed molecule, far too high. The methods' agreement is therefore also counted without it. A value “on a cluster” is a hybrid's on the slab, corrected to the named method on a cluster that is cut from it, and so isn't independent of that hybrid's."], "members": [{"member": "Si(OEt)₄", "note": "Its own record lists a doubt. It lies at whichever site of one amorphous patch its own search chose, so a difference from another member can be that of their sites.", "r²SCAN+rVV10": 0.05, "HSE06-D3(BJ)": 0.09, "rev-vdW-DF2": 0.06, "RPBE": -0.33, "ωB97M-V": 0.12}, {"member": "SiHMe(OEt)₂", "note": "It lies at whichever site of one amorphous patch its own search chose, so a difference from another member can be that of their sites.", "r²SCAN+rVV10": 0.2, "HSE06-D3(BJ)": 0.22, "rev-vdW-DF2": 0.21, "RPBE": -0.11, "ωB97M-V": 0.23}], "agreement": {"margin": 0.03, "all methods but RPBE": {"on_each_member's_sign": {"agree": 2, "disagree": 0}, "on_each_pair's_order": {"agree": 1, "disagree": 0}}, "all methods": {"on_each_member's_sign": {"agree": 0, "disagree": 2}, "on_each_pair's_order": {"agree": 1, "disagree": 0}}, "HSE06-D3(BJ) against r²SCAN+rVV10": {"on_each_member's_sign": {"agree": 2, "disagree": 0}, "on_each_pair's_order": {"agree": 1, "disagree": 0}, "mean_difference": 0.03, "mean_absolute_difference_as_percent_of_the_mean_size": 24.0, "mean_absolute_difference_in_changes_between_members_as_percent_of_their_mean_size": 13.3}, "rev-vdW-DF2 against r²SCAN+rVV10": {"on_each_member's_sign": {"agree": 2, "disagree": 0}, "on_each_pair's_order": {"agree": 1, "disagree": 0}, "mean_difference": 0.01, "mean_absolute_difference_as_percent_of_the_mean_size": 8.0, "mean_absolute_difference_in_changes_between_members_as_percent_of_their_mean_size": 0.0}, "ωB97M-V against r²SCAN+rVV10": {"on_each_member's_sign": {"agree": 2, "disagree": 0}, "on_each_pair's_order": {"agree": 1, "disagree": 0}, "mean_difference": 0.05, "mean_absolute_difference_as_percent_of_the_mean_size": 40.0, "mean_absolute_difference_in_changes_between_members_as_percent_of_their_mean_size": 26.7}, "RPBE against r²SCAN+rVV10": {"on_each_member's_sign": {"agree": 0, "disagree": 2}, "on_each_pair's_order": {"agree": 1, "disagree": 0}, "mean_difference": -0.345, "mean_absolute_difference_as_percent_of_the_mean_size": 276.0, "mean_absolute_difference_in_changes_between_members_as_percent_of_their_mean_size": 46.7}}}]}